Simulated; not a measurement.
{"formula": "ScMnRu2C", "space_group": "P4/mmm", "property": "Mössbauer parameters", "of": {"nucleus": "99Ru"}, "method": {"name": "r²SCAN", "program": "dft", "known_error": "In our tests its isomer shifts missed 11 measured ones by 0.06 mm/s on average, of a range of 1.9."}, "notes": ["The parameters are for atoms at rest. Velocities are for the γ ray of 89.4 keV. The coupling is eQVzz, for the excited level's tabulated quadrupole moment Q of +231 mb (Stone, IAEA, INDC(NDS)-0833, 2021).", "The hyperfine field rests on the calculated magnetic order, leaves out its orbital and dipolar parts, which can be as large, and isn't given as a value. In our tests on two oxides, with parallel spins, it was 0.9 and 2.9 times the measured one.", "The isomer shift is against Ru metal, from the density at the nucleus by a straight line that is fitted to the measured shifts of 11 sites. Four of those are complex ions, which we calculated in salts of our own choice. We haven't compared this nucleus's calculated couplings with measured ones.", "The gradients are those of the magnetic state, whose order, uneven filling of the orbitals or slight distortion can give a site a gradient or an asymmetry that the structure's symmetry forbids.", "The remaining notes are on the crystal's structure and ground state.", "r²SCAN can give a metal moments that are too large, or that the real one lacks, and can choose the wrong order."], "structure": {"cell": {"a": 4.117, "c": 3.886}, "sites": [["Sc", "1a", 0, 0, 0], ["Mn", "1c", 0.5, 0.5, 0], ["Ru", "2e", 0, 0.5, 0.5], ["C", "1d", 0.5, 0.5, 0.5]], "relaxed_in": "r²SCAN", "starting_structure": "a calculated one from the Alexandria database"}, "values": {"sites": {"Ru": {"isomer_shift_mm_per_s": -0.27, "quadrupole_coupling_mm_per_s": -0.49, "Vzz_1e21_V_per_m2": -6.35, "asymmetry": 0.39, "Vzz_axis": "at right angles to c (towards a neighbouring C)", "contact_hyperfine_field_T": null}}}, "ground_state": {"method": "r²SCAN", "program": "dft", "energy_above_hull_meV_per_atom": 15, "magnetic_order": "antiferromagnetic"}, "notes_on_the_results": {"notes": ["At Ru the calculation gives a contact hyperfine field of zero.", "By Löwdin's projections, Ru's d orbitals hold 7.38 electrons, and dxy + dx²−y² − (dxz + dyz)/2 − dz² is +0.50, with z along the axis of Vzz. These counts move charge from anions to cations, so they compare only between sites with like neighbours, and to about 0.03 electron. A positive imbalance makes Vzz more positive, but uneven p orbitals, which aren't counted, often outweigh it."]}, "run_times": {"this_property": ["r²SCAN single point with electric field gradients, 2 runs (10 atoms, spin-polarised): 33 s (1,408 k-points) and 78 s (2,940 k-points) on 16 vCPUs (AMD EPYC).", "r²SCAN single point (10 atoms, 648 k-points, spin-polarised): 83 s on 4 vCPUs (AMD EPYC).", "Together these used 35 vCPU-minutes."]}}